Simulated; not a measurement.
{"formula": "NaSrNb2O6F", "space_group": "I-4m2", "property": "relaxed structure and formation energy", "method": {"name": "r²SCAN", "program": "dft", "known_error": "On oxides and halides in our tests, it missed measured formation enthalpies by 0.07 eV per atom and volumes by 1% on average. Its competing phases and elements may have used any of our builds. Put on one zero, their energies agreed within 0.13 meV per atom in nine of ten, but about one magnetic run in fifty ended in another state."}, "notes": ["A learned potential took the relaxation's first steps, and DFT finished it. No distortion of lower symmetry was looked for, except any that an order of spins or orbitals brings, so the crystal may be unstable against one.", "The hull is built from a list of measured and predicted phases of these elements, in the same method. Most of those were relaxed by a learned potential and then loosely by DFT, which in a few left the potential's cell as it was.", "In our tests the cohesive energies of 22 transition metals missed by 0.4 eV per atom on average, and a compound carries its elements' errors in proportion.", "A label such as O1 counts that element's sites, in the structure's order.", "Our list of phases has no other structure of this formula, so none was compared.", "The gap in r²SCAN is typically 20 to 30% too narrow, by our tests."], "structure": {"cell": {"a": 3.845, "c": 21.86}, "sites": [["Na", "2a", 0, 0, 0], ["Sr", "2c", 0, 0.5, 0.25], ["Nb", "4f", 0, 0.5, 0.6401], ["O", "4e", 0, 0, 0.1627], ["O", "4e", 0, 0, 0.3363], ["O", "4f", 0, 0.5, 0.5593], ["F", "2d", 0, 0.5, 0.75]], "relaxed_in": "r²SCAN", "before_relaxation": {"source": "a calculated one from the Alexandria database", "space_group": "I-4m2", "cell": {"a": 3.898, "c": 22.213}, "sites": [["Na", "2a", 0, 0, 0], ["Sr", "2c", 0, 0.5, 0.25], ["Nb", "4f", 0, 0.5, 0.6399], ["O", "4e", 0, 0, 0.1624], ["O", "4e", 0, 0, 0.3365], ["O", "4f", 0, 0.5, 0.559], ["F", "2d", 0, 0.5, 0.75]]}}, "values": {"formation_energy_eV_per_atom": -3.089, "energy_above_hull_meV_per_atom": 16, "cohesive_energy_eV_per_atom": 6.15, "band_gap_eV": 2.38, "gap_is_direct": false, "least_direct_gap_eV": 3.19, "density_g_per_cm3": 4.23, "volume_Å3_per_atom": 14.69, "magnetic_order": "none", "dimensions_of_bonding": 3, "is_polar": false, "nearest_neighbours_Å": {"Nb–O": 1.77, "Na–O": 2.32, "Nb–F": 2.4, "Sr–O": 2.69}, "neighbours": {"Na": "4 O at 2.32 Å [NaO₄ tetrahedron]", "Sr": "8 O (4 at 2.69 and 4 at 2.71 Å) and 4 F at 2.72 Å [SrO₈F₄ cuboctahedron]", "Nb": "5 O (1 at 1.77 and 4 at 1.99 Å) and 1 F at 2.40 Å [NbO₅F octahedron, uneven bonds, angles 75 to 105°]", "O1 and O2": "2 Nb at 1.99 Å (150 to 151° apart) and 2 Sr at 2.69 to 2.71 Å", "O3": "1 Nb at 1.77 Å and 2 Na at 2.32 Å", "F": "2 Nb at 2.40 Å (180° apart) and 4 Sr at 2.72 Å"}, "shortest_distances_of_other_pairs_Å": {"Na–Nb": 3.62, "Sr–Nb": 3.63, "Na–Na": 3.85, "Sr–Sr": 3.85, "Nb–Nb": 3.85}, "lowest_mixture_of_other_formulas": [{"formula": "NaNbO3", "space_group": "R3c", "share_of_atoms": 0.455, "formation_energy_eV_per_atom": -2.741, "structure_is_from": "the Materials Project"}, {"formula": "SrNb2O6", "space_group": "P2_1/c", "share_of_atoms": 0.409, "formation_energy_eV_per_atom": -3.131, "structure_is_from": "the Materials Project"}, {"formula": "SrF2", "space_group": "Fm-3m", "share_of_atoms": 0.136, "formation_energy_eV_per_atom": -4.24, "structure_is_from": "the Materials Project"}], "energy_above_that_mixture_meV_per_atom": 16}, "notes_on_the_results": {"notes": ["Through its 4 O, Na shares corners with 4 Na (Na–O–Na 112°) and 4 Nb. Through its 8 O and 4 F, Sr shares faces with 4 Sr and 8 Nb, and corners with 4 Sr. Through its 5 O and 1 F, Nb shares faces with 4 Sr, and corners with 2 Na and 5 Nb (Nb–O/F–Nb 150 to 180°).", "The formation energy is relative to bcc Na, fcc Sr (ferromagnetic in r²SCAN, unlike the real metal; the moments lower that metal by about 8 meV per Sr atom), bcc Nb, O₂ molecules and F₂ molecules.", "No moments survive from a start with parallel spins.", "The band gap is indirect, from the zone-boundary point k = (0.5, 0.5, 0.5) to Γ. The least direct gap lies at Γ. Here k is in the reciprocal axes of the conventional cell."]}, "run_times": {"relaxation_and_ground_state": ["The learned potential PET-MAD, first guess at the structure, which DFT may not use (11 atoms): 12 s on 4 vCPUs (AMD EPYC).", "r²SCAN single point, 2 runs (11 atoms): 15 s (72 k-points, spin-polarised) and 17 s (256 k-points) on 4 vCPUs (Intel Xeon).", "r²SCAN relaxation (11 atoms, 72 k-points, 5 steps): 16 s on 4 vCPUs (Intel Xeon).", "r²SCAN single point with band energies, 2 runs (11 atoms, 72 k-points): 11 s (bands at 16 k-points) and 21 s (bands at 56 k-points) on 4 vCPUs (Intel Xeon).", "Together these used 6.1 vCPU-minutes."]}}